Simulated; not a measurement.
{"formula": "In(SeO3)(OH)", "space_group": "P-1", "property": "point defect", "of": {"defect": "Mg on In's site", "site": ["In", "2i", 0.308, 0.6853, 0.4862]}, "method": {"name": "HSE06 supercell at one k-point, with the atoms held where r²SCAN left them after a search in PBEsol, and corrected for its size", "program": "VASP 6.6.1, with our DFT code for the band gap and the permittivities, and pydefect 0.10.1 for the correction", "known_error": "Only two deep acceptors' levels were checked, which were 0.06 and 0.13 eV deeper than measured; it binds localised holes less deeply than our study in r²SCAN, by up to 2 eV in the widest gaps."}, "notes": ["This Mg has no valence electron left to give once the defect's charge is −1, so at +1 the further holes are on the host's atoms. Only the nearest neighbours are listed, so longer bonds may be left out.", "The remaining notes are on the crystal's structure and ground state.", "The gap in r²SCAN is typically 20 to 30% too narrow, by our tests."], "caution": "Some of these results are doubtful; see the notes after them.", "values": {"host_band_gap_eV": 5.17, "stable_charges": [2, 1, -1], "transition_levels": [{"charges": "+2/+1", "above_valence_band_eV": 0.29, "below_conduction_band_eV": 4.88}, {"charges": "+1/-1", "above_valence_band_eV": 1.04, "below_conduction_band_eV": 4.12}]}, "structure": {"cell": {"a": 5.686, "b": 8.051, "c": 8.171, "alpha": 87.96, "beta": 79.69, "gamma": 83.1}, "sites": [["In", "2i", 0.1075, 0.0211, 0.1857], ["In", "2i", 0.308, 0.6853, 0.4862], ["H", "2i", 0.1564, 0.2393, 0.3918], ["H", "2i", 0.4873, 0.0792, 0.6972], ["Se", "2i", 0.102, 0.3596, 0.765], ["Se", "2i", 0.4285, 0.7297, 0.8817], ["O", "2i", 0.0082, 0.2146, 0.3598], ["O", "2i", 0.1432, 0.1565, 0.7074], ["O", "2i", 0.151, 0.5647, 0.3056], ["O", "2i", 0.1677, 0.8656, 0.959], ["O", "2i", 0.3269, 0.4367, 0.615], ["O", "2i", 0.3549, 0.8826, 0.3148], ["O", "2i", 0.36, 0.1806, 0.0469], ["O", "2i", 0.4737, 0.7852, 0.678]], "relaxed_in": "r²SCAN", "starting_structure": "a calculated one from the Materials Project"}, "ground_state": {"method": "r²SCAN", "program": "our DFT code", "energy_above_hull_meV_per_atom": 0, "magnetic_order": "none"}, "notes_on_the_results": {"notes": ["Charges from +3 to −1 were calculated, in a supercell of 84 atoms whose images lie 10.4 Å apart. There, at one mean-value k-point, away from Γ, VASP relaxed 21 defect structures with PBEsol, and then, with r²SCAN, the best at each charge that the defect held. A relaxation stops, often at its first step in the second functional, once it is predicted to gain under 4 meV more in the first or 8 meV in the second, and that gain is counted. One that runs out of steps may have up to 50 meV left. The size correction (after Kumagai and Oba) uses a static permittivity of 6.8 to 9.3 by axis. Of two sites it is on the one that is lowest at a charge of −1, by 0.04 eV in PBEsol. Its other charges were started only there, and on another site its levels may differ.", "VASP then ran HSE06 on four of the defect's structures and on the perfect cell, with the atoms held. Those are the states that were stable in r²SCAN or might become so, and the hybrid hasn't tested any other charge. The valence-band top is the perfect cell's highest level, moved by r²SCAN's step from its k-point to the true top, and the gap of 5.2 eV is HSE06's by our DFT code.", "As the Fermi level rises through the gap, the defect's charge goes from +2 to +1, then −1. (+2/+1) lies 0.29 eV above the valence-band top and 4.88 eV below the conduction-band bottom. (+1/−1) lies 1.04 eV above the valence-band top and 4.12 eV below the conduction-band bottom. It takes more than one electron at once (negative U), and there the charge 0 lies 0.43 eV higher.", "Counting from the valence-band top, the study from r²SCAN's energies, in the same gap, has (+2/0) unsettled at 0.25 eV; (0/−1) at 1.70 eV. That study's energy at a charge of 0 isn't plain r²SCAN's, whose self-interaction tends to spread a carrier. The trapped hole's energy is taken from its orbital, as calculated in the same structure without that carrier.", "At a charge of −1, it has 6 O at 2.00 to 2.20 Å, where In had 6 O at 2.09 to 2.23 Å. At a charge of +1, it has 6 O at 1.97 to 2.30 Å, where In had 6 O at 2.09 to 2.23 Å, and lies 0.3 Å off the site, and one H atom has moved 1.4 Å away from the defect's site, and two O have formed a bond of 1.47 Å. At a charge of +2, with one unpaired electron and 96% of the atoms' spin on two O, it has 6 O at 1.94 to 2.36 Å, where In had 6 O at 2.09 to 2.23 Å, and lies 0.6 Å off the site, and one H atom has moved 1.4 Å away from the defect's site, and two O have formed a bond of 1.31 Å.", "At a charge of +2, HSE06 leaves a force of 0.9 eV/Å, net of any in the perfect cell, on an atom, so that state might gain up to some tenths of an eV by relaxing. With self-interaction taken out, the study in r²SCAN traps a hole 1.70 eV from the valence-band top, at a charge of 0. Methods can differ by half an eV or more on such a carrier, even on one structure.", "That near the valence-band top, and at so high a charge, (+2/+1) may not lie in the gap at all, given the error of the correction for the cell's size.", "In the study in r²SCAN, the last hole at a charge of +2 is bound hardly more deeply, if at all, than one that traps itself in the perfect crystal, which gains 0.75 eV with its self-interaction avoided. So it may belong or pass to the host, and that charge may not be stable. HSE06 often makes so wide a gap too narrow, by a few tenths of an eV or, in the widest, by over 2 eV, so levels may lie further from one edge or both than is given, and one just inside the true gap may be missed.", "The remaining notes are on the crystal's structure and ground state.", "Learned potentials relaxed some other structures of this formula and put them higher, and DFT didn't calculate them, so one may still be lower."]}, "run_times": {"this_property": ["Our DFT code, r²SCAN single point (28 atoms, 32 k-points): 9 s on 16 vCPUs (AMD EPYC).", "Our DFT code, HSE06 single point (28 atoms, 18 k-points): 1.7 min on 16 vCPUs (AMD EPYC).", "Our DFT code, r²SCAN single point with band energies (28 atoms, 60 k-points, bands at 4 k-points): 10 s on 16 vCPUs (AMD EPYC).", "Our DFT code, r²SCAN DFPT Γ-point phonons, permittivity and Born charges with their ground state (28 atoms, 32 k-points, further k-points of its own for the field's response): 90 s on 16 vCPUs (AMD EPYC).", "pydefect, finite-size charge corrections, 34 runs: 1 to 4 s each on 4 vCPUs, summing to 83 s.", "Its runs, timed or not, include those on the perfect crystal, and the semilocal search for the defect's structures."]}}